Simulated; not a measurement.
{"formula": "MnPd3O6", "space_group": "Cmmm", "property": "band gap", "method": {"name": "HSE06, without phonons or spin–orbit coupling", "program": "dft", "known_error": "In our tests on 44 magnetic insulators of 3d metals, HSE06 missed the measured gap, mostly an edge of absorption, by 0.7 eV on average, and was usually too wide."}, "notes": ["Those differ slightly, which adds to the error of any difference between the runs, and can by itself fail a check.", "Whether the gap is direct is judged in the zone of the magnetic cell, which is twice as large as the crystal's primitive cell and folds its bands.", "HSE06 can hold up moments and open a false gap in a compound that is really a metal, as many with one d electron or a mixed valence are.", "The remaining notes are on the crystal's structure and ground state.", "r²SCAN+U can choose the wrong magnetic order, or give one to a crystal that really has none."], "structure": {"cell": {"a": 7.15, "b": 9.997, "c": 3.125}, "sites": [["Mn", "2a", 0, 0, 0], ["Pd", "2b", 0.5, 0, 0], ["Pd", "4f", 0.25, 0.25, 0.5], ["O", "4j", 0, 0.1528, 0.5], ["O", "8p", 0.2088, 0.3732, 0]], "relaxed_in": "r²SCAN+U (U = 1.7 eV on Mn)", "starting_structure": "a calculated one, made by putting other elements into a structure from the Materials Project or the Crystallography Open Database and relaxing it with the learned potential PET-OMat"}, "values": {"band_gap_eV": 0.94, "gap_type": "indirect", "least_direct_gap_eV": 1.03, "sizes_of_the_largest_moments_within_atomic_spheres_μB": {"Mn": 4.24}}, "ground_state": {"method": "r²SCAN+U", "program": "dft", "energy_above_hull_meV_per_atom": 13, "band_gap_eV": 0.26, "magnetic_order": "antiferromagnetic"}, "run_times": {"this_property": ["HSE06 single point with band energies, 2 runs (20 atoms, 45 k-points, spin-polarised): 68 s (bands at 4 k-points) and 73 s (bands at 10 k-points) on 16 vCPUs (AMD EPYC).", "PBEsol+U single point, 2 runs (20 atoms, 16 k-points, spin-polarised): 8 to 10 s each on 4 vCPUs (AMD EPYC).", "PBEsol+U search for the lowest filling of the orbitals (20 atoms, 16 k-points, spin-polarised, light settings): 10 s on 4 vCPUs (AMD EPYC).", "HSE06 single point with band energies (20 atoms, 45 k-points, bands at 10 k-points, spin-polarised): 8.4 min on 16 vCPUs (Intel Xeon).", "Together these used 2.9 vCPU-hours."]}}